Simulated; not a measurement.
{"formula": "Ga4TiO8", "space_group": "C2/m", "property": "Seebeck coefficient against doping and temperature", "of": {"carriers": "electrons"}, "method": {"name": "Boltzmann equation at a constant relaxation time, on r²SCAN's bands with spin–orbit coupling", "program": "The DFT code and BoltzTraP2 26.3.1"}, "notes": ["BoltzTraP2 interpolated the bands from 200 k-points that symmetry leaves distinct, and misses further points near the edges by about 1 meV.", "Each mass is that of one parabolic band with as many electrons and the same conductivity or Seebeck coefficient.", "While one sign of carrier conducts, the coefficient depends on how the relaxation time changes with energy, and not on its length. The second set of values has scattering in proportion to the density of states, which in doped crystals missed measurements by more, nearly always falling short, and sometimes had the wrong sign.", "The highest power factor is sought among the dopings of 10¹⁷ to 10²¹ per cm³ that give the coefficient the carriers' own sign, and leave the Fermi level within 0.5 eV of the gap.", "Doping only moves the Fermi level in the static crystal's bands, which is crude at 10²¹ per cm³. Phonon drag and polarons are left out, and whether the crystal can be so doped or so heated isn't calculated.", "The remaining notes are on the crystal's structure and ground state.", "The gap in r²SCAN is typically 20 to 30% too narrow, by our tests."], "caution": "Some of these results are doubtful; see the notes after them.", "values": {"net_doping_per_cm3": [1e+18, 1e+19, 1e+20, 1e+21], "seebeck_coefficient_microvolt_per_K": {"300 K": [-622, -426, -245, -87], "600 K": [-712, -514, -317, -123], "900 K": [-741, -542, -344, -142]}, "seebeck_coefficient_with_scattering_by_density_of_states_microvolt_per_K": {"300 K": [-508, -312, -141, -96], "600 K": [-663, -466, -277, -133], "900 K": [-727, -529, -334, -152]}, "seebeck_coefficient_by_axis_microvolt_per_K": {"best conducting": {"300 K": [-649, -453, -268, -95], "600 K": [-726, -527, -330, -129], "900 K": [-749, -550, -351, -147]}, "second": {"300 K": [-553, -356, -169, 6], "600 K": [-627, -428, -230, -26], "900 K": [-657, -458, -259, -49]}, "third": {"300 K": [-520, -323, -135, 27], "600 K": [-603, -404, -207, -5], "900 K": [-639, -441, -242, -34]}}, "conductivity_over_relaxation_time_1e18_per_ohm_m_s": {"300 K": [0.014, 0.14, 1.3, 10], "600 K": [0.011, 0.11, 1.1, 9.6], "900 K": [0.0098, 0.098, 0.97, 8.8]}, "conductivity_over_relaxation_time_by_axis_1e18_per_ohm_m_s": {"best conducting": {"300 K": [0.032, 0.32, 3.1, 29], "600 K": [0.029, 0.29, 2.9, 27], "900 K": [0.027, 0.27, 2.7, 25]}, "second": {"300 K": [0.0084, 0.082, 0.67, 2.0], "600 K": [0.0034, 0.034, 0.31, 1.4], "900 K": [0.002, 0.02, 0.19, 1.0]}, "third": {"300 K": [0.0026, 0.025, 0.18, 0.34], "600 K": [0.00084, 0.0083, 0.073, 0.26], "900 K": [0.00045, 0.0045, 0.041, 0.2]}}, "fermi_level_above_the_conduction_band_bottom_eV": {"300 K": [-0.11, -0.05, 0.01, 0.11], "600 K": [-0.3, -0.18, -0.06, 0.1], "900 K": [-0.5, -0.32, -0.14, 0.08]}, "conductivity_mass_in_electron_masses": {"300 K": [2.0, 2.0, 2.1, 2.7], "600 K": [2.5, 2.5, 2.6, 2.9], "900 K": [2.9, 2.9, 2.9, 3.2]}, "seebeck_mass_in_electron_masses": {"300 K": [2.7, 2.8, 3.0, 3.1], "600 K": [2.7, 2.7, 2.7, 2.3], "900 K": [2.3, 2.3, 2.2, 1.9]}, "highest_power_factor_over_relaxation_time_1e10_W_per_m_K2_s": {"300 K": 11, "600 K": 17, "900 K": 19}, "doping_at_that_power_factor_per_cm3": {"300 K": 4e+20, "600 K": 5e+20, "900 K": 6e+20}, "seebeck_coefficient_at_that_power_factor_microvolt_per_K": {"300 K": -150, "600 K": -182, "900 K": -187}, "gap_of_these_bands_eV": 2.99}, "structure": {"cell": {"a": 12.234, "b": 3.023, "c": 9.495, "beta": 124.29}, "sites": [["Ga", "4i", 0.2402, 0, 0.6362], ["Ga", "4i", 0.4642, 0, 0.2877], ["Ti", "2a", 0, 0, 0], ["O", "4i", 0.1076, 0, 0.6891], ["O", "4i", 0.1657, 0, 0.2202], ["O", "4i", 0.3547, 0, 0.5406], ["O", "4i", 0.4428, 0, 0.0794]], "relaxed_in": "r²SCAN", "starting_structure": "a calculated one from the Materials Project"}, "ground_state": {"method": "r²SCAN", "program": "dft", "energy_above_hull_meV_per_atom": 5, "magnetic_order": "none"}, "notes_on_the_results": {"notes": ["The bands have a gap of 2.99 eV, against a gap of 2.99 eV without spin–orbit coupling.", "Within 0.3 eV of their bottom, the conduction bands have minima at Γ (one valley).", "The values without an axis are for grains of all orientations side by side. In so low a symmetry the axes are the conductivity's principal ones, which are found anew at each doping and temperature. It can conduct under 5% as well along the second and along the third as it does at best, so the coefficient there is of little use."], "on_the_method": {"known_error": "In our only tests with gaps over 1 eV in r²SCAN, on three oxides and TiCoSb, whose gaps reach 2.2 eV, it fell short of all 14 measured coefficients, typically by a third."}}, "run_times": {"this_property": ["r²SCAN+SOC single point with band energies, 2 runs (13 atoms, 81 k-points): 18 s (bands at 69 k-points) and 23 s (bands at 159 k-points) on 16 vCPUs (AMD EPYC).", "BoltzTraP2, band interpolation and Boltzmann transport (13 atoms, 11 bands, 200 irreducible k-points): 6 s on 4 vCPUs (Intel Xeon).", "BoltzTraP2, band interpolation and search for valleys (13 atoms, 11 bands, 200 irreducible k-points): 5 s on 4 vCPUs (Intel Xeon).", "Together these used 12 vCPU-minutes."]}}